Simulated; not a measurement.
{"material": "amorphous Sn₇₂Zn₂₈ oxide", "family": "amorphous oxide semiconductors", "design": {"base": "Sn", "second": "Zn", "second_percent": 28, "third": null, "third_percent": 0, "fourth": null, "fourth_percent": 0}, "nominal_atomic_percent": {"O": 63.24, "Sn": 26.47, "Zn": 10.29}, "method": "One cell of this glass, which learned potentials quenched from the melt and DFT then relaxed. One cell's values scatter about the glass's. Springs kept the hot anions from pairing. So fast a quench leaves more disorder than a real glass has, and the composition may really crystallise or unmix. VASP then calculated the cells in r²SCAN+rVV10 at one k-point, without spin. A cell counts as relaxed if no force is over 0.15 eV/Å. A learned potential proposes how the ions follow a strain or a field, and directions in which it slides are pinned. That can leave one cell's modulus a fifth too high. The moduli are Voigt's averages, an upper bound. Neighbours are counted within 1.32 times the cation's usual distance to its three nearest anions, and their means are over the cations. The mean bond length averages each kind of bond's median. The formation energy is from the elements' crystals and molecules, whose runs had their own cutoff and k-meshes, with no correction. The electrons' responses are plain r²SCAN's. ε∞ is from our DFT code, by perturbation theory on a 3×3×3 mesh, with the cells as VASP had relaxed them. The ions' part of κ is VASP's, with Born charges from a finite field at one k-point. The spectrum is VASP's, of independent electrons on a 3×3×3 mesh, with the empty bands raised by HSE06's shift. Tauc's line is fitted where α is 30,000 to 200,000 per cm, and no gap is given where it ends well below the cells' lowest transitions. The index is at 633 nm, from our DFT code's ε∞, with that spectrum's dispersion.", "check_against_measurements": {"summary": "Against measurements on dense films and bulk glasses of oxides and oxynitrides, this method's mean error, and its root-mean-square error in a change, were: density 1% low and 5% (45 cases); Young's modulus 18% low and 21% (29 cases); index 1% high and 3% (34 cases); dielectric constant κ 3% low and 37% (76 cases); Tauc gap 13% low and 23% (31 cases, and 1 with no value). Over amorphous materials of all sorts, they were 1% high and 2% for 50 bond lengths, and 1% high and 13% for 53 coordination numbers. No formation energy or thermal conductivity was compared. Those cases had ε∞ from VASP's finite field at one k-point, so the index and κ with our DFT code's ε∞ haven't been compared with measurements.", "properties": {"density": {"bar": "met", "least_change_taken_as_resolved": "12%"}, "Young's modulus": {"bar": "missed, with an error in a change of 21% (23% among films), against a bar of 11% and 64% for predicting no change", "least_change_taken_as_resolved": "26%"}, "refractive index": {"bar": "missed, with an error in a change of 4.1% among films, against a bar of 3.5% and 19% for predicting no change", "least_change_taken_as_resolved": "7%"}, "dielectric constant κ": {"bar": "missed, with an error in a change of 37% (45% among films), against a bar of 15% and 90% for predicting no change", "least_change_taken_as_resolved": "57%"}, "mean bond length": {"bar": "missed, with an error in a change of 2.7% among films, against a bar of 2% and 22% for predicting no change", "least_change_taken_as_resolved": "4%"}, "mean coordination number": {"bar": "missed, with an error in a change of 13% (15% among films), against a bar of 10% and 69% for predicting no change", "least_change_taken_as_resolved": "17%"}}}, "atoms_in_the_cell": {"O": 62, "Sn": 26, "Zn": 10}, "density_g_per_cm3": 6.331, "youngs_modulus_gpa": 110.485, "mean_coordination": 5.5, "mean_bond_length_angstrom": 2.051, "formation_energy_ev_per_atom": -1.713, "static_dielectric_constant": 14.374, "refractive_index": 2.113, "bulk_modulus_gpa": 99.687, "shear_modulus_gpa": 42.001, "electronic_dielectric_constant": 4.245, "hse06_gap_between_levels_at_gamma_ev": 2.42, "failures": [], "structure_from_the_learned_potential": {"cubic_cell_side_angstrom": 10.766, "positions_angstrom": {"O": [[4.559, 4.197, 8.297], [0.232, 4.52, 0.912], [6.762, 10.115, 7.178], [0.611, 8.877, 4.455], [9.721, 4.995, 3.593], [5.347, 5.157, 0.391], [5.267, 10.451, 2.401], [10.294, 2.111, 2.328], [2.211, 3.517, 3.855], [1.411, 7.724, 10.653], [8.654, 8.536, 3.377], [6.325, 1.854, 7.657], [5.716, 9.942, 9.634], [10.167, 9.77, 1.245], [3.377, 9.023, 4.615], [10.088, 7.077, 1.853], [9.602, 9.467, 8.301], [8.391, 0.171, 4.694], [2.371, 4.033, 6.652], [3.569, 9.338, 7.501], [2.238, 2.55, 1.129], [10.761, 1.112, 10.364], [10.495, 6.107, 5.711], [8.265, 5.171, 0.507], [4.805, 3.094, 3.108], [1.283, 6.29, 3.329], [2.774, 0.884, 3.803], [10.026, 3.528, 9.261], [7.535, 3.115, 5.221], [2.891, 6.314, 8.342], [8.093, 0.319, 10.063], [4.947, 3.939, 5.63], [2.626, 10.593, 1.152], [6.576, 8.039, 1.84], [9.147, 1.404, 7.48], [8.198, 8.038, 10.309], [7.169, 3.735, 9.386], [10.251, 6.299, 8.882], [8.232, 4.755, 7.342], [5.476, 1.99, 0.487], [2.659, 6.291, 5.439], [1.156, 1.979, 8.288], [7.402, 5.854, 4.845], [3.753, 1.363, 6.564], [8.402, 2.558, 0.707], [3.805, 1.258, 9.166], [9.075, 8.163, 5.745], [2.898, 5.469, 1.035], [1.607, 9.963, 9.309], [2.396, 3.856, 9.553], [6.057, 8.609, 4.754], [4.818, 5.901, 3.14], [5.866, 0.837, 4.821], [7.82, 7.55, 7.872], [7.261, 3.998, 2.51], [3.41, 8.019, 2.154], [4.224, 7.352, 10.236], [5.532, 6.466, 6.874], [0.652, 10.711, 6.391], [10.581, 3.463, 5.655], [1.185, 8.078, 7.354], [7.725, 10.523, 1.834]], "Sn": [[8.909, 4.58, 5.441], [7.611, 9.359, 8.968], [6.049, 4.515, 3.999], [5.003, 7.023, 1.37], [3.882, 5.464, 6.739], [4.955, 0.105, 7.96], [6.85, 9.982, 3.616], [9.285, 3.996, 1.93], [4.203, 2.031, 4.702], [3.035, 2.668, 7.98], [8.564, 8.405, 1.392], [9.967, 7.603, 7.472], [1.105, 6.348, 1.276], [9.304, 0.785, 1.017], [2.019, 9.296, 5.989], [6.614, 3.605, 0.59], [10.199, 7.287, 3.943], [3.422, 9.954, 2.827], [6.995, 7.516, 6.039], [0.136, 0.218, 8.367], [3.75, 5.342, 9.899], [1.269, 4.808, 5.028], [2.586, 8.206, 9.004], [0.839, 2.972, 10.439], [7.458, 1.212, 6.109], [8.763, 5.108, 9.328]], "Zn": [[1.102, 9.673, 0.413], [3.281, 3.991, 2.242], [1.376, 1.964, 2.882], [3.602, 1.357, 0.352], [6.167, 0.146, 0.578], [10.442, 2.977, 7.452], [6.383, 3.897, 7.491], [7.958, 1.946, 9.044], [3.298, 7.083, 3.855], [9.951, 10.014, 5.149]]}}, "structure_relaxed_by_dft": {"cubic_cell_side_angstrom": 10.747, "positions_angstrom": {"O": [[4.559, 4.191, 8.285], [0.233, 4.517, 0.915], [6.761, 10.058, 7.15], [0.623, 8.851, 4.427], [9.67, 5.014, 3.585], [5.341, 5.148, 0.388], [5.238, 10.446, 2.392], [10.257, 2.116, 2.332], [2.224, 3.497, 3.865], [1.411, 7.705, 10.625], [8.62, 8.496, 3.379], [6.325, 1.822, 7.651], [5.71, 9.907, 9.612], [10.142, 9.75, 1.256], [3.387, 8.997, 4.608], [10.084, 7.067, 1.845], [9.59, 9.444, 8.283], [8.384, 0.179, 4.671], [2.369, 4.023, 6.645], [3.571, 9.323, 7.486], [2.218, 2.525, 1.138], [10.734, 1.112, 10.348], [10.475, 6.095, 5.711], [8.255, 5.189, 0.519], [4.799, 3.093, 3.101], [1.287, 6.258, 3.333], [2.745, 0.862, 3.806], [9.995, 3.536, 9.252], [7.526, 3.11, 5.212], [2.873, 6.296, 8.33], [8.087, 0.309, 10.037], [4.948, 3.944, 5.633], [2.613, 10.559, 1.142], [6.555, 8.046, 1.794], [9.139, 1.409, 7.458], [8.215, 8.002, 10.287], [7.148, 3.736, 9.376], [10.259, 6.273, 8.86], [8.215, 4.741, 7.332], [5.456, 1.977, 0.49], [2.649, 6.29, 5.447], [1.15, 1.983, 8.266], [7.374, 5.857, 4.86], [3.745, 1.356, 6.547], [8.383, 2.556, 0.694], [3.808, 1.244, 9.147], [9.061, 8.159, 5.737], [2.9, 5.449, 1.033], [1.607, 9.951, 9.287], [2.402, 3.834, 9.553], [6.039, 8.607, 4.719], [4.83, 5.913, 3.143], [5.856, 0.846, 4.812], [7.806, 7.508, 7.872], [7.246, 3.982, 2.51], [3.382, 7.993, 2.142], [4.225, 7.346, 10.207], [5.476, 6.544, 6.859], [0.657, 10.695, 6.372], [10.564, 3.458, 5.629], [1.192, 8.061, 7.332], [7.705, 10.519, 1.833]], "Sn": [[8.889, 4.583, 5.438], [7.607, 9.328, 8.957], [6.038, 4.518, 3.997], [4.984, 7.01, 1.364], [3.882, 5.46, 6.734], [4.958, 0.094, 7.933], [6.829, 9.994, 3.602], [9.262, 4.002, 1.923], [4.177, 2.026, 4.684], [3.031, 2.654, 7.967], [8.553, 8.375, 1.395], [9.96, 7.583, 7.458], [1.118, 6.341, 1.284], [9.28, 0.783, 1.016], [2.02, 9.278, 5.967], [6.594, 3.589, 0.592], [10.176, 7.267, 3.938], [3.4, 9.925, 2.818], [6.974, 7.544, 6.033], [0.132, 0.224, 8.347], [3.744, 5.33, 9.879], [1.279, 4.801, 5.028], [2.586, 8.193, 8.983], [0.83, 2.97, 10.427], [7.462, 1.212, 6.093], [8.732, 5.128, 9.316]], "Zn": [[1.085, 9.649, 0.406], [3.262, 3.949, 2.22], [1.353, 1.956, 2.896], [3.587, 1.337, 0.349], [6.141, 0.129, 0.573], [10.423, 2.998, 7.437], [6.376, 3.864, 7.476], [7.978, 1.961, 9.042], [3.312, 7.065, 3.861], [9.942, 10.0, 5.131]]}}, "run_times": ["r²SCAN response to a field in our DFT code, 4 runs (98 atoms): 26 to 29 s each on one H100."]}